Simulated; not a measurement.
{"formula": "Eu3MgTa2O9", "space_group": "P-3m1", "property": "relaxed structure and formation energy", "method": {"name": "r²SCAN", "program": "dft", "known_error": "On oxides and halides in our tests, it missed measured formation enthalpies by 0.07 eV per atom and volumes by 1% on average. Its competing phases and elements may have used any of our builds. Put on one zero, their energies agreed within 0.13 meV per atom in nine of ten, but about one magnetic run in fifty ended in another state."}, "notes": ["A learned potential took the relaxation's first steps, and DFT finished it. No distortion of lower symmetry was looked for, except any that an order of spins or orbitals brings, so the crystal may be unstable against one.", "The values with spin–orbit coupling rest on a further run, with no atom moved and the spins started along c. All the others leave it out.", "The hull is built from a list of measured and predicted phases of these elements, in the same method. Most of those were relaxed by a learned potential and then loosely by DFT, which in a few left the potential's cell as it was.", "In our tests the cohesive energies of 22 transition metals missed by 0.4 eV per atom on average, and a compound carries its elements' errors in proportion.", "A label such as Eu1 counts that element's sites, in the structure's order.", "Our list of phases has no other structure of this formula, so none was compared.", "r²SCAN can make the volume of a compound of divalent Eu 5% too small.", "With spin–orbit coupling a gap in r²SCAN is usually too narrow, so it needn't be nearer the real one than the gap without.", "r²SCAN can choose the wrong magnetic order, or give one to a crystal that really has none."], "caution": "Some of these results are doubtful; see the notes after them.", "structure": {"cell": {"a": 5.643, "c": 6.938}, "sites": [["Eu", "1a", 0, 0, 0], ["Eu", "2d", "1/3", "2/3", 0.3408], ["Mg", "1b", 0, 0, 0.5], ["Ta", "2d", "1/3", "2/3", 0.8218], ["O", "3e", 0.5, 0, 0], ["O", "6i", 0.1687, 0.8313, 0.671]], "relaxed_in": "r²SCAN", "before_relaxation": {"source": "a calculated one from the Open Quantum Materials Database", "space_group": "P-3m1", "cell": {"a": 5.571, "c": 6.857}, "sites": [["Eu", "1a", 0, 0, 0], ["Eu", "2d", "1/3", "2/3", 0.3382], ["Mg", "1b", 0, 0, 0.5], ["Ta", "2d", "1/3", "2/3", 0.8199], ["O", "3e", 0.5, 0, 0], ["O", "6i", 0.1668, 0.8332, 0.6695]]}}, "values": {"formation_energy_eV_per_atom": -3.26, "energy_above_hull_meV_per_atom": 4, "cohesive_energy_eV_per_atom": 6.58, "band_gap_eV": 0.25, "gap_is_direct": true, "least_direct_gap_eV": 0.25, "density_g_per_cm3": 8.56, "volume_Å3_per_atom": 12.75, "magnetic_order": "ferromagnetic", "kind_of_order_is_decided_in_this_method": true, "net_moment_μB_per_formula_unit": 21.0, "formation_energy_with_spin_orbit_eV_per_atom": -3.255, "band_gap_with_spin_orbit_eV": 0.0, "dimensions_of_bonding": 3, "is_polar": false, "nearest_neighbours_Å": {"Ta–O": 1.92, "Mg–O": 2.03, "Eu–O": 2.8}, "neighbours": {"Eu1": "12 O at 2.82 Å [EuO₁₂ cuboctahedron]", "Eu2": "12 O (3 at 2.80, 6 at 2.82 and 3 at 2.87 Å) [EuO₁₂ cuboctahedron]", "Mg": "6 O at 2.03 Å [MgO₆ octahedron]", "Ta": "6 O (3 at 1.92 and 3 at 2.05 Å) [TaO₆ octahedron]", "O1": "2 Ta at 2.05 Å (180° apart) and 4 Eu (2 at 2.82 and 2 at 2.87 Å)", "O2": "1 Ta at 1.92 Å, 1 Mg at 2.03 Å and 4 Eu (1 at 2.80 and 3 at 2.82 Å)"}, "shortest_distances_of_other_pairs_Å": {"Eu–Ta": 3.34, "Eu–Mg": 3.44, "Eu–Eu": 3.94, "Mg–Ta": 3.95}, "lowest_mixture_of_other_formulas": [{"formula": "Eu2MgTaO6", "space_group": "P2_1/c", "share_of_atoms": 0.667, "formation_energy_eV_per_atom": -3.309, "structure_is_by_analogy": true}, {"formula": "Eu5Ta4O15", "space_group": "P-3c1", "share_of_atoms": 0.32, "formation_energy_eV_per_atom": -3.304, "structure_is_by_analogy": true}, {"formula": "Ta", "space_group": "P-42_1m", "share_of_atoms": 0.013, "formation_energy_eV_per_atom": -0.01, "lies_below_the_elements_reference": true, "structure_is_from": "the Materials Project"}], "energy_above_that_mixture_meV_per_atom": 4}, "notes_on_the_results": {"notes": ["Through its 12 O, Eu1 shares faces with 6 Eu, 2 Mg and 6 Ta, and corners with 12 Eu. Through its 12 O, Eu2 shares faces with 6 Eu, 3 Mg and 5 Ta, and corners with 12 Eu. Through its 6 O, Mg shares faces with 8 Eu, and corners with 6 Ta. Through its 6 O, Ta shares faces with 8 Eu, and corners with 3 Mg and 3 Ta (Ta–O–Ta 180°).", "The formation energy is relative to distorted bcc Eu (antiferromagnetic in r²SCAN), hcp Mg, bcc Ta and O₂ molecules.", "The relaxed crystal is itself among the listed phases, one built by analogy with a form of Sr₃MgTa₂O₉.", "Going by its formulas, the lowest mixture of competing phases holds more trivalent Eu than the crystal does. r²SCAN binds that ion too weakly, and so puts the crystal too low against that mixture.", "The band gap is direct, at Γ. Both edges of the gap belong to the majority spin. r²SCAN puts europium's filled 4f states too high, so the real gap may be much wider than r²SCAN's.", "With spin–orbit coupling any gap is at most 0.03 eV."]}, "run_times": {"relaxation_and_ground_state": ["The learned potential PET-OMat, first guess at the structure, which DFT may not use (15 atoms): 6 s on 4 vCPUs (AMD EPYC).", "r²SCAN single point, 6 runs (15 atoms, spin-polarised): from 13 s (4×4×4 k-mesh) to 21 s (5×5×5 k-mesh, light settings) on 4 vCPUs (Intel Xeon), summing to 99 s.", "r²SCAN single point, 12 runs (spin-polarised): from 6 s (15 atoms, 240 k-points, light settings) to 89 s (60 atoms, 60 k-points, light settings) on 16 vCPUs, summing to 4.2 min.", "r²SCAN relaxation (15 atoms, 5×5×5 k-mesh, spin-polarised, 5 steps): 14 s on 16 vCPUs (Intel Xeon).", "r²SCAN single point with band energies, 2 runs (15 atoms, 288 k-points, spin-polarised): 17 s (bands at 4 k-points) and 23 s (bands at 104 k-points) on 16 vCPUs (Intel Xeon).", "r²SCAN single point with band energies (15 atoms, 100 k-points, bands at 11 k-points, spin-polarised): 35 s on 4 vCPUs (Intel Xeon).", "r²SCAN+SOC single point with band energies (15 atoms, 100 k-points, bands at 11 k-points): 14 s on 16 vCPUs (Intel Xeon).", "Together these used 94 vCPU-minutes."]}}